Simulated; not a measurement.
{"material": "amorphous Al₄₀Zr₃₆Ta₂₄ oxide", "family": "optical oxide films and glasses", "design": {"base": "Al", "second": "Zr", "second_percent": 36, "third": "Ta", "third_percent": 24, "fourth": null, "fourth_percent": 0}, "nominal_atomic_percent": {"Al": 13.7, "O": 65.75, "Ta": 8.22, "Zr": 12.33}, "method": "One cell of this glass, which learned potentials quenched from the melt and DFT then relaxed. One cell's values scatter about the glass's. Springs kept the hot anions from pairing. So fast a quench leaves more disorder than a real glass has, and the composition may really crystallise or unmix. VASP then calculated the cells in r²SCAN+rVV10 at one k-point, without spin. A cell counts as relaxed if no force is over 0.15 eV/Å. A learned potential proposes how the ions follow a strain or a field, and directions in which it slides are pinned. That can leave one cell's modulus a fifth too high. The moduli are Voigt's averages, an upper bound. Neighbours are counted within 1.32 times the cation's usual distance to its three nearest anions, and their means are over the cations. The mean bond length averages each kind of bond's median. The formation energy is from the elements' crystals and molecules, whose runs had their own cutoff and k-meshes, with no correction. The electrons' responses are plain r²SCAN's. The spectrum is of independent electrons on a finer mesh, with the empty bands raised by HSE06's shift. Tauc's line is fitted where α is 30,000 to 200,000 per cm, and no gap is given where it ends well below the cells' lowest transitions. The index is at 633 nm, from ε∞ in a finite field, with that spectrum's dispersion.", "check_against_measurements": {"summary": "Against measurements on dense films and bulk glasses of oxides and oxynitrides, this method's mean error, and its root-mean-square error in a change, were: density 1% low and 5% (45 cases); Young's modulus 18% low and 21% (29 cases); index 1% high and 3% (34 cases); dielectric constant κ 3% low and 37% (76 cases); Tauc gap 13% low and 23% (31 cases, and 1 with no value). Over amorphous materials of all sorts, they were 1% high and 2% for 50 bond lengths, and 1% high and 13% for 53 coordination numbers. No formation energy or thermal conductivity was compared.", "properties": {"density": {"bar": "met", "least_change_taken_as_resolved": "12%"}, "Young's modulus": {"bar": "missed, with an error in a change of 21% (23% among films), against a bar of 11% and 64% for predicting no change", "least_change_taken_as_resolved": "26%"}, "refractive index": {"bar": "missed, with an error in a change of 4.1% among films, against a bar of 3.5% and 19% for predicting no change", "least_change_taken_as_resolved": "7%"}, "dielectric constant κ": {"bar": "missed, with an error in a change of 37% (45% among films), against a bar of 15% and 90% for predicting no change", "least_change_taken_as_resolved": "57%"}, "Tauc gap": {"bar": "missed, with an error in a change of 23%, against a bar of 9% and 39% for predicting no change", "least_change_taken_as_resolved": "26%"}, "mean bond length": {"bar": "missed, with an error in a change of 2.7% among films, against a bar of 2% and 22% for predicting no change", "least_change_taken_as_resolved": "4%"}, "mean coordination number": {"bar": "missed, with an error in a change of 13% (15% among films), against a bar of 10% and 69% for predicting no change", "least_change_taken_as_resolved": "17%"}}}, "known_limit": "In the comparison with measurements, five of nine films with much La or Zr had a calculated κ of 1.6 to 1.8 times the measured one, though two of LaLuO₃ had a third too little. So a rise in κ that comes from adding either may not be real.", "atoms_in_the_cell": {"Al": 14, "O": 65, "Ta": 8, "Zr": 12}, "density_g_per_cm3": 5.69, "youngs_modulus_gpa": 164.202, "mean_coordination": 5.824, "mean_bond_length_angstrom": 2.015, "formation_energy_ev_per_atom": -3.324, "static_dielectric_constant": 17.085, "refractive_index": 2.037, "tauc_gap_ev": 4.943, "bulk_modulus_gpa": 127.353, "shear_modulus_gpa": 63.887, "electronic_dielectric_constant": 4.018, "hse06_gap_between_levels_at_gamma_ev": 4.805, "failures": [], "structure_from_the_learned_potential": {"cubic_cell_side_angstrom": 10.511, "positions_angstrom": {"Al": [[9.459, 10.096, 2.048], [1.867, 0.535, 1.887], [5.085, 8.207, 2.066], [6.255, 2.661, 1.217], [3.223, 2.827, 2.668], [9.53, 5.886, 2.969], [7.306, 8.26, 7.148], [1.897, 0.345, 9.385], [9.581, 10.28, 8.571], [4.093, 9.497, 0.003], [0.38, 7.546, 9.248], [4.527, 9.96, 7.531], [9.269, 10.137, 5.167], [9.315, 1.744, 10.498]], "O": [[0.301, 6.134, 4.296], [8.107, 9.122, 8.513], [0.156, 5.944, 8.478], [6.898, 7.784, 1.762], [7.856, 5.958, 3.596], [5.444, 8.898, 3.73], [9.872, 0.072, 6.816], [1.589, 7.583, 6.916], [1.838, 4.801, 10.27], [6.095, 6.867, 5.01], [8.456, 9.69, 0.66], [0.288, 3.012, 8.046], [9.377, 7.417, 10.075], [6.706, 1.516, 2.577], [5.662, 0.828, 5.138], [2.973, 7.705, 4.227], [3.219, 4.385, 1.573], [9.425, 1.367, 1.793], [1.747, 4.741, 6.376], [4.588, 2.887, 3.848], [3.733, 2.328, 6.381], [0.806, 2.446, 5.678], [0.694, 9.764, 2.331], [9.037, 1.419, 4.887], [3.362, 9.481, 6.188], [0.469, 9.3, 4.977], [5.092, 9.93, 1.464], [4.167, 5.766, 9.619], [7.245, 6.21, 10.22], [1.559, 6.442, 1.957], [5.65, 8.789, 6.813], [8.233, 8.663, 5.691], [3.426, 9.705, 8.865], [1.681, 2.281, 1.557], [3.582, 8.11, 1.046], [7.012, 3.524, 4.576], [7.471, 3.809, 1.964], [5.307, 3.153, 8.831], [0.099, 0.56, 9.91], [3.106, 4.065, 8.191], [5.782, 8.622, 9.907], [4.495, 2.189, 1.282], [7.339, 1.904, 0.009], [9.903, 3.987, 3.23], [9.656, 5.511, 1.244], [2.584, 2.005, 9.262], [3.042, 0.919, 3.156], [4.804, 6.36, 2.046], [5.783, 4.455, 6.625], [9.296, 4.269, 5.877], [9.531, 7.726, 2.895], [8.718, 1.382, 8.664], [7.79, 4.069, 8.766], [2.032, 7.245, 9.763], [5.677, 4.253, 0.385], [0.467, 9.115, 8.481], [3.958, 6.617, 6.827], [7.22, 2.262, 6.807], [5.672, 0.532, 8.3], [2.584, 10.43, 0.452], [1.94, 3.84, 3.581], [9.976, 3.386, 0.06], [1.779, 0.622, 7.511], [8.496, 9.903, 3.523], [7.269, 6.497, 7.458]], "Ta": [[3.053, 6.27, 0.768], [4.416, 7.779, 5.488], [6.761, 1.958, 8.641], [7.582, 8.299, 10.313], [2.042, 2.666, 7.376], [5.401, 2.637, 5.529], [0.696, 4.257, 4.922], [1.391, 9.383, 6.663]], "Zr": [[1.075, 7.896, 3.413], [6.621, 5.575, 1.6], [0.864, 4.119, 1.486], [8.39, 2.452, 3.272], [9.394, 2.319, 6.77], [7.542, 8.084, 3.795], [5.046, 0.557, 3.16], [7.37, 5.196, 5.626], [6.04, 5.162, 8.67], [3.65, 3.466, 10.189], [2.363, 5.929, 8.084], [9.266, 5.162, 9.742]]}}, "structure_relaxed_by_dft": {"cubic_cell_side_angstrom": 10.494, "positions_angstrom": {"Al": [[9.444, 10.069, 2.037], [1.859, 0.541, 1.872], [5.074, 8.197, 2.065], [6.244, 2.656, 1.23], [3.215, 2.825, 2.668], [9.515, 5.88, 2.964], [7.298, 8.248, 7.127], [1.898, 0.323, 9.363], [9.56, 10.252, 8.559], [4.087, 9.468, 10.487], [0.38, 7.534, 9.244], [4.519, 9.937, 7.518], [9.259, 10.121, 5.156], [9.305, 1.737, 10.48]], "O": [[0.291, 6.134, 4.291], [8.088, 9.108, 8.491], [0.163, 5.935, 8.468], [6.887, 7.781, 1.755], [7.848, 5.952, 3.596], [5.424, 8.887, 3.727], [9.858, 0.072, 6.807], [1.588, 7.571, 6.894], [1.844, 4.796, 10.266], [6.098, 6.863, 5.01], [8.436, 9.687, 0.646], [0.281, 3.029, 8.039], [9.349, 7.405, 10.054], [6.708, 1.504, 2.575], [5.66, 0.814, 5.129], [2.964, 7.697, 4.214], [3.235, 4.384, 1.586], [9.427, 1.361, 1.793], [1.754, 4.747, 6.365], [4.59, 2.883, 3.836], [3.722, 2.342, 6.365], [0.805, 2.436, 5.675], [0.692, 9.743, 2.308], [9.026, 1.416, 4.89], [3.359, 9.47, 6.172], [0.459, 9.289, 4.953], [5.095, 9.915, 1.452], [4.164, 5.77, 9.613], [7.222, 6.201, 10.193], [1.543, 6.406, 1.966], [5.648, 8.783, 6.794], [8.228, 8.658, 5.679], [3.407, 9.671, 8.838], [1.708, 2.286, 1.511], [3.562, 8.104, 1.07], [7.005, 3.517, 4.576], [7.457, 3.802, 1.982], [5.288, 3.156, 8.817], [0.102, 0.552, 9.892], [3.082, 4.061, 8.205], [5.747, 8.589, 9.869], [4.494, 2.169, 1.301], [7.332, 1.907, 0.019], [9.882, 3.991, 3.232], [9.626, 5.506, 1.238], [2.593, 1.981, 9.238], [3.017, 0.918, 3.159], [4.801, 6.35, 2.039], [5.772, 4.444, 6.614], [9.288, 4.259, 5.87], [9.506, 7.721, 2.876], [8.706, 1.378, 8.657], [7.767, 4.054, 8.74], [2.026, 7.233, 9.762], [5.668, 4.235, 0.398], [0.467, 9.095, 8.467], [3.974, 6.604, 6.822], [7.207, 2.252, 6.799], [5.642, 0.538, 8.297], [2.588, 10.407, 0.45], [1.925, 3.82, 3.566], [9.953, 3.381, 0.061], [1.768, 0.62, 7.494], [8.481, 9.896, 3.511], [7.27, 6.49, 7.443]], "Ta": [[3.06, 6.254, 0.78], [4.417, 7.776, 5.472], [6.745, 1.961, 8.64], [7.557, 8.283, 10.292], [2.042, 2.653, 7.371], [5.404, 2.628, 5.522], [0.691, 4.254, 4.923], [1.379, 9.371, 6.64]], "Zr": [[1.081, 7.879, 3.386], [6.623, 5.564, 1.594], [0.858, 4.121, 1.488], [8.384, 2.44, 3.269], [9.375, 2.314, 6.769], [7.532, 8.078, 3.786], [5.03, 0.561, 3.144], [7.369, 5.193, 5.624], [6.004, 5.16, 8.646], [3.634, 3.447, 10.188], [2.371, 5.93, 8.069], [9.248, 5.144, 9.709]]}}, "run_times": ["melt and quench on the learned potential PET-MAD-S 1.6 (with VASP's single points, to correct its pressure), 6 runs (99 to 102 atoms): 3,415 to 5,564 s each on 4 vCPUs (AMD EPYC, Intel Xeon).", "r²SCAN+rVV10 relaxation in VASP, 6 runs (99 to 102 atoms): 240 to 689 s each on 16 vCPUs (AMD EPYC).", "r²SCAN response to a field in VASP, 4 runs (99 to 102 atoms): 939 to 1,611 s each on 16 vCPUs (AMD EPYC, Intel Xeon).", "r²SCAN+rVV10 force constants in VASP, 4 runs (99 to 102 atoms): 398 to 575 s each on 16 vCPUs (AMD EPYC, Intel Xeon).", "r²SCAN+rVV10 elastic constants in VASP, 6 runs (99 to 102 atoms): 619 to 1,048 s each on 16 vCPUs (AMD EPYC, Intel Xeon).", "HSE06 levels in VASP, 4 runs (99 to 102 atoms): 143 to 210 s each on 16 vCPUs (AMD EPYC, Intel Xeon).", "r²SCAN optical spectrum in VASP, 4 runs (99 to 102 atoms): 437 to 616 s each on 16 vCPUs (AMD EPYC, Intel Xeon).", "r²SCAN response to a field in VASP (again, by damped steps, as the Born charges had missed their sum rule) (100 atoms): 1,950 s on 16 vCPUs (AMD EPYC)."]}